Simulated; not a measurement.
{"formula": "ScRh2Si", "space_group": "Cmcm", "property": "orbital make-up of the electronic states", "method": {"name": "r²SCAN, with Löwdin's projections of the states", "program": "our DFT code", "known_error": "In our tests on 61 crystals, our DFT code and VASP agreed within 0.05 eV on a centre and 1 point on a share nine times in ten, but another choice of orbitals often changes a share by 10 to 60% of itself, and typically moves a centre by 0.1 eV, or by 0.3 for an early metal's d and 0.7 for a metal's p."}, "notes": ["Our DFT code projects the states on free atoms' orbitals, made orthogonal by Löwdin's method, and our own script averages over energy, so counts and shares are approximate.", "A shell's centre is the mean energy of the middle 80% of its filled states, over all its element's atoms, and its marks are the means around their 10% and 90% points. Its count includes its share of the bonds, so a formally empty shell has one too.", "Energies are from the Fermi level, and states are counted down to −12 eV, or −17 for Sc 3d and Si 3p. A shell may have gaps between its marks, so its centre is a mean and needn't be a level. Weight in a distant band can pull a mark far out, and the centre too.", "Densities of states are of both spins, and are converged to about 5%, except beside narrow peaks and in dips. Those at the Fermi level are averaged over about 0.1 eV, so beside a steep edge they take in its tail.", "The rest of the states lies in shells that aren't named, such as most elements' outer s, or in no orbital, as between the atoms. Most metals' empty p shells aren't projected on, so their neighbours' counts and shares take in part of that weight.", "The d shell of Sc is wide enough to take in part of the neighbours' states, so its weight in the filled states and at the Fermi level can be too high."], "values": {"filled_shells": {"Sc 3d": {"electrons_per_atom": 1.8, "centre_eV": -2.44, "lower_mark_eV": -5.2, "upper_mark_eV": -0.5}, "Rh 4d": {"electrons_per_atom": 8.4, "centre_eV": -2.88, "lower_mark_eV": -5.0, "upper_mark_eV": -1.1}, "Si 3p": {"electrons_per_atom": 2.7, "centre_eV": -4.22, "lower_mark_eV": -6.2, "upper_mark_eV": -1.0}}, "states_at_the_fermi_level_per_eV_per_atom": 0.43, "mean_states_per_eV_per_atom_in_ranges_from_the_fermi_level": {"−1.5 to 0 eV": 0.67, "−0.3 to 0 eV": 0.43, "0 to 0.3 eV": 0.42, "0 to 1.5 eV": 0.42}, "shares_at_the_fermi_level_percent": {"Rh 4d": 47, "Sc 3d": 21, "Si 3p": 14, "the rest": 18}, "states_at_the_fermi_level_per_eV_per_atom_of_its_element": {"Sc 3d": 0.37, "Rh 4d": 0.41, "Si 3p": 0.24}}, "structure": {"cell": {"a": 3.082, "b": 10.729, "c": 7.208}, "sites": [["Sc", "4c", 0, 0.0294, 0.25], ["Rh", "8f", 0, 0.3628, 0.044], ["Si", "4c", 0, 0.7562, 0.25]], "relaxed_in": "r²SCAN", "starting_structure": "a calculated one from the Open Quantum Materials Database"}, "ground_state": {"method": "r²SCAN", "program": "our DFT code", "energy_above_hull_meV_per_atom": 43, "magnetic_order": "none"}, "notes_on_the_results": {"notes": ["Within 1.5 eV of the Fermi level the density of states, per eV and atom and averaged over about 0.1 eV, is highest (1.03) at the lower end of that range. Within 1.5 eV of the Fermi level it is lowest (0.24) at +0.50 eV."]}, "run_times": {"this_property": ["Our DFT code, r²SCAN single point with density of states (8 atoms, 720 k-points, 4,356-point k-mesh for the density of states): 23 s on 16 vCPUs (AMD EPYC)."]}}